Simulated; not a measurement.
{"material": "amorphous SiO₂/largely crystalline HfO₂ with an oxide layer of 50% Ba and 50% Tl, at 10.9×10¹⁴ cations/cm²", "family": "thinner and thicker dipole layers between amorphous silica and largely crystalline hafnia", "design": {"dopant": "Tl", "codopant": "Ba", "share": 50, "cations": 12}, "added_cations_1e14_per_cm2": {"Ba": 5.44, "Tl": 5.44}, "method": "Learned potentials made this structure. NEP89 quenched the two films, and PET-MAD relaxed them, and then, with every mass set to 25 u, melted the middle of the stack at 5000 K, held it at 3200 K for 4.5 ps, cooled it to 1400 K in 9 ps and then to 100 K, and relaxed it. r²SCAN at 500 eV (PAW, Γ point, dipole correction) then relaxed it for up to 12 steps, towards 0.12 eV/Å. Atoms tagged 0 stayed where the potentials put them, and those tagged 2 moved as one body. The undoped stacks' and crystalline oxides' values were calculated beforehand in the DFT code, with the same PAW files. A threshold shift is the vacuum step of a blank, which is the same stack with a layer of HfO₂, less this stack's. The blank's layer has as many cations as this one. What HSE06 adds to the blank is taken from a blank with eight. No cell was tested for whether bonds still join the silica to the hafnia.", "check_against_measurements": "At this dose the method failed its check. With La, Al and Y, mean shifts from the blank were 0.37 V off, where predicting no shift gives 0.29, though the three came out in the measured order. From the stack with no layer, which wasn't the check's zero, they were 0.20 V off. The measured values were interpolated or scaled from other doses, and the other elements and quantities are unchecked at this one. No measured shift was compared for Ba. No measured shift was compared for Tl.", "limits": "There is no silicon channel, gate metal or fixed charge, and the layer was put at the interface by hand. The potentials have no explicit long-range electrostatics. PET-MAD's energies favour large dipoles more than r²SCAN's do, so it probably exaggerates differences between layers. The slab's free faces can set its gap. The melt's height is fixed by an assumed volume for each oxide, which the added thickness mostly repeats.", "note": "This is one small glass. Its step scatters from glass to glass by 0.6 to 1.2 V, depending on the layer, so only the mean of many is a prediction. A state's shares are as the DFT code divides it among the atoms, and another division would give other shares.", "zero_of_the_shifts": "The blank only adds HfO₂ to HfO₂, which should shift nothing, yet its vacuum step lies 0.41 ± 0.05 V from that of the stack with no layer, for an unknown cause. So the zero of these shifts is unsure by about that much, and those from the blank were mostly more negative than the measured ones.", "threshold_shift_of_all_cells_V": {"mean": -1.543, "standard_error": 0.081, "cells": 124, "mean_from_the_stack_with_no_layer": -1.138}, "r2SCAN": {"vacuum_step_hafnia_less_silica_eV": 0.548, "slab_gap_eV": 2.724, "highest_filled_state_shares": {"O": 0.55, "Si": 0.0, "Hf": 0.02, "Ba": 0.01, "Tl": 0.41}, "lowest_empty_state_shares": {"O": 0.34, "Si": 0.03, "Hf": 0.01, "Ba": 0.03, "Tl": 0.58}, "threshold_shift_V": -2.204, "largest_force_left_eV_per_angstrom": 0.101, "dopants": {"Ba": {"effective_coordination_number": 4.71, "oxygen_bond_angstrom": 2.644, "share_of_its_oxygens_on_Si": 0.48, "share_of_its_oxygens_on_Hf": 0.57}, "Tl": {"effective_coordination_number": 1.99, "oxygen_bond_angstrom": 2.391, "share_of_its_oxygens_on_Si": 0.57, "share_of_its_oxygens_on_Hf": 0.43}}, "Si_O_Si_bridges": 43, "oxygens_on_one_Si": 10, "O_O_bonds": 0}, "structure_from_the_learned_potentials": {"cell_angstrom": [10.5, 10.5, 31.0], "elements": "O O O O O O O O Si O Si O O O Si O Si O O Si O Si O O Si Si Si O O O Si O O O Si O Si O O O Si O O O O O O O O Si Si Si Si O Si O O O O Si O O Si O Si O Si O O O Si Si Hf O O Hf Hf O O O O Hf O O O O O Hf O Hf O O O O Hf O O Hf O Hf O Hf O O O O O O Hf O O O O Hf Hf Hf O Hf O O Hf O O O Hf O Hf O O O Hf Hf O O Hf O Hf O O O Hf O Hf O Ba O Tl O O O O O Ba Tl Ba O O O Ba Tl Tl Tl Ba Ba Tl", "tags": "001010101101101100101000000111100101010101101000101000101111001110101011212122221212212111121121211212122211222212112122112122122122112111121211111111111111111111111", "positions_angstrom": [[5.346, 7.885, 5.606], [6.791, 5.822, 6.007], [9.115, 8.0, 10.014], [0.037, 2.566, 6.822], [8.633, 5.279, 12.472], [3.437, 4.273, 8.241], [0.836, 8.078, 18.229], [1.665, 0.792, 5.854], [4.775, 0.079, 13.014], [6.846, 2.003, 10.223], [1.586, 2.216, 6.616], [7.214, 4.805, 9.89], [0.363, 9.438, 11.187], [2.336, 8.826, 7.352], [7.782, 0.833, 9.606], [1.83, 3.138, 10.211], [7.77, 0.373, 6.454], [4.191, 5.452, 5.982], [0.514, 0.355, 18.115], [1.474, 7.513, 7.829], [7.332, 10.024, 10.416], [8.383, 5.905, 6.276], [7.542, 0.557, 8.05], [5.347, 9.317, 7.802], [9.937, 8.491, 6.066], [5.214, 8.133, 8.917], [2.143, 9.734, 5.991], [0.489, 4.138, 12.225], [4.916, 0.638, 11.461], [4.026, 8.315, 9.913], [9.99, 0.354, 11.445], [5.153, 6.782, 8.002], [8.458, 3.424, 8.141], [2.694, 2.729, 12.66], [2.932, 2.97, 9.056], [0.624, 1.438, 11.877], [5.375, 6.476, 6.404], [6.259, 10.085, 13.436], [8.534, 5.994, 7.901], [0.25, 6.757, 11.713], [9.028, 3.075, 6.643], [8.254, 9.297, 14.852], [9.853, 4.969, 9.99], [8.937, 9.77, 6.155], [2.754, 9.804, 17.089], [9.098, 7.178, 5.529], [3.725, 9.862, 5.55], [1.899, 6.135, 7.049], [9.355, 0.966, 10.072], [8.52, 4.809, 9.011], [7.691, 8.476, 10.631], [2.922, 4.879, 6.81], [5.168, 9.394, 6.174], [10.449, 7.977, 7.52], [7.791, 9.52, 13.363], [0.84, 8.941, 5.287], [6.559, 7.75, 9.788], [5.228, 3.111, 12.117], [8.897, 0.094, 12.614], [1.387, 2.898, 11.761], [6.382, 10.398, 5.741], [2.355, 1.893, 8.002], [0.125, 7.89, 10.555], [4.26, 2.31, 9.706], [4.146, 2.893, 13.413], [8.192, 1.866, 5.946], [5.378, 2.085, 10.862], [2.261, 3.598, 6.018], [1.33, 7.587, 9.48], [8.988, 4.465, 5.791], [1.219, 9.5, 17.438], [9.948, 5.263, 11.602], [4.088, 2.45, 25.288], [3.682, 7.131, 15.551], [2.799, 4.203, 25.658], [5.93, 7.713, 20.061], [1.423, 4.201, 24.188], [0.301, 9.452, 23.892], [8.081, 5.945, 23.698], [8.075, 9.446, 23.697], [4.192, 4.179, 21.755], [4.085, 9.45, 25.289], [4.414, 6.397, 20.401], [5.554, 5.95, 23.89], [5.239, 7.7, 25.709], [6.941, 4.198, 22.054], [2.827, 9.45, 23.706], [5.619, 4.126, 20.269], [1.939, 7.702, 22.002], [0.439, 4.215, 20.108], [1.734, 5.951, 20.082], [8.045, 7.698, 25.65], [6.955, 0.669, 22.028], [6.894, 2.465, 20.075], [1.422, 7.702, 24.19], [7.004, 5.814, 20.03], [2.794, 0.7, 25.66], [3.016, 9.605, 21.63], [9.528, 7.692, 21.833], [4.091, 5.95, 25.286], [9.707, 9.387, 19.992], [6.674, 4.201, 24.183], [4.204, 0.744, 21.783], [10.486, 7.702, 25.713], [5.241, 4.2, 25.711], [2.797, 7.703, 25.661], [1.723, 2.353, 20.055], [1.657, 4.18, 21.984], [9.334, 9.45, 25.281], [2.831, 5.954, 23.705], [0.303, 2.452, 23.892], [5.55, 9.452, 23.893], [5.082, 4.484, 18.361], [9.335, 2.451, 25.282], [5.654, 0.665, 20.198], [0.391, 0.7, 20.248], [5.237, 0.701, 25.713], [3.053, 2.432, 21.578], [8.044, 0.702, 25.646], [10.484, 0.701, 25.71], [0.478, 7.726, 20.314], [7.109, 9.524, 19.956], [8.046, 4.203, 25.659], [6.928, 7.706, 21.951], [6.667, 0.702, 24.181], [8.077, 2.459, 23.698], [8.344, 9.47, 21.574], [0.306, 5.953, 23.897], [10.488, 4.199, 25.712], [1.655, 0.733, 22.061], [1.42, 0.701, 24.188], [9.335, 5.949, 25.284], [9.467, 0.73, 21.728], [9.747, 6.039, 19.92], [6.669, 7.702, 24.18], [4.565, 9.157, 20.445], [2.972, 5.821, 21.638], [5.316, 0.532, 18.272], [1.724, 9.55, 20.166], [2.829, 2.448, 23.706], [8.38, 5.918, 21.536], [5.551, 2.452, 23.892], [8.292, 2.466, 21.529], [9.455, 4.184, 21.664], [5.082, 9.335, 16.414], [3.573, 9.565, 13.053], [5.431, 5.994, 14.726], [0.867, 4.138, 18.15], [4.382, 2.416, 20.004], [4.511, 1.389, 13.976], [6.191, 7.676, 18.071], [4.196, 3.986, 14.521], [2.776, 10.207, 10.187], [9.516, 2.904, 17.471], [8.606, 8.869, 17.676], [7.736, 8.285, 12.254], [0.404, 9.256, 16.012], [9.672, 2.444, 19.843], [1.906, 8.042, 14.247], [6.003, 5.736, 11.485], [7.862, 3.764, 14.015], [10.136, 0.735, 15.091], [2.998, 6.04, 17.827], [3.246, 2.026, 17.808], [7.065, 5.418, 17.546]]}, "structure_after_r2SCAN": {"cell_angstrom": [10.5, 10.5, 31.0], "elements": "O O O O O O O O Si O Si O O O Si O Si O O Si O Si O O Si Si Si O O O Si O O O Si O Si O O O Si O O O O O O O O Si Si Si Si O Si O O O O Si O O Si O Si O Si O O O Si Si Hf O O Hf Hf O O O O Hf O O O O O Hf O Hf O O O O Hf O O Hf O Hf O Hf O O O O O O Hf O O O O Hf Hf Hf O Hf O O Hf O O O Hf O Hf O O O Hf Hf O O Hf O Hf O O O Hf O Hf O Ba O Tl O O O O O Ba Tl Ba O O O Ba Tl Tl Tl Ba Ba Tl", "tags": "001010101101101100101000000111100101010101101000101000101111001110101011212122221212212111121121211212122211222212112122112122122122112111121211111111111111111111111", "positions_angstrom": [[5.346, 7.885, 5.606], [6.791, 5.822, 6.007], [9.112, 8.058, 9.936], [0.037, 2.566, 6.822], [8.731, 5.127, 12.493], [3.437, 4.273, 8.241], [2.444, 7.454, 17.94], [1.665, 0.792, 5.854], [5.043, 0.142, 13.118], [6.857, 2.085, 10.14], [1.586, 2.216, 6.616], [7.221, 4.869, 9.897], [0.367, 9.497, 11.082], [2.336, 8.826, 7.352], [7.796, 0.892, 9.587], [1.848, 3.248, 10.183], [7.77, 0.373, 6.454], [4.191, 5.452, 5.982], [2.017, -0.239, 17.903], [1.474, 7.513, 7.829], [7.356, 10.092, 10.406], [8.383, 5.905, 6.276], [7.542, 0.557, 8.05], [5.347, 9.317, 7.802], [9.937, 8.491, 6.066], [5.214, 8.133, 8.917], [2.143, 9.734, 5.991], [0.64, 4.231, 12.215], [5.138, 0.696, 11.55], [4.005, 8.293, 9.887], [10.037, 0.426, 11.363], [5.153, 6.782, 8.002], [8.458, 3.424, 8.141], [2.754, 2.644, 12.603], [2.932, 2.97, 9.056], [0.671, 1.514, 11.751], [5.375, 6.476, 6.404], [6.534, 10.185, 13.584], [8.534, 5.994, 7.901], [0.198, 6.798, 11.658], [9.028, 3.075, 6.643], [8.677, 9.161, 14.725], [9.866, 4.941, 9.972], [8.937, 9.77, 6.155], [3.992, 9.245, 16.484], [9.098, 7.178, 5.529], [3.725, 9.862, 5.55], [1.899, 6.135, 7.049], [9.37, 1.037, 10.006], [8.52, 4.809, 9.011], [7.71, 8.543, 10.6], [2.922, 4.879, 6.81], [5.168, 9.394, 6.174], [10.449, 7.977, 7.52], [8.053, 9.567, 13.347], [0.84, 8.941, 5.287], [6.556, 7.806, 9.801], [5.225, 3.214, 12.041], [8.997, 0.214, 12.566], [1.456, 2.947, 11.724], [6.382, 10.398, 5.741], [2.355, 1.893, 8.002], [0.112, 7.933, 10.511], [4.222, 2.247, 9.741], [4.191, 2.943, 13.349], [8.192, 1.866, 5.946], [5.42, 2.135, 10.848], [2.261, 3.598, 6.018], [1.324, 7.568, 9.468], [8.988, 4.465, 5.791], [2.558, 8.892, 17.131], [10.007, 5.276, 11.578], [5.684, 1.811, 25.047], [5.182, 6.584, 15.485], [4.395, 3.564, 25.417], [7.504, 7.061, 19.845], [3.018, 3.563, 23.947], [1.896, 8.813, 23.65], [9.676, 5.306, 23.456], [9.67, 8.808, 23.456], [5.752, 3.535, 21.515], [5.68, 8.811, 25.047], [6.031, 5.697, 20.18], [7.149, 5.312, 23.649], [6.835, 7.061, 25.468], [8.512, 3.565, 21.787], [4.422, 8.811, 23.464], [7.158, 3.518, 20.005], [3.504, 7.063, 21.734], [1.983, 3.568, 19.921], [3.302, 5.298, 19.835], [9.64, 7.06, 25.408], [8.522, 0.058, 21.796], [8.442, 1.82, 19.819], [3.018, 7.064, 23.948], [8.604, 5.165, 19.755], [4.39, 0.061, 25.418], [4.555, 8.949, 21.386], [11.114, 7.059, 21.565], [5.686, 5.311, 25.045], [11.238, 8.761, 19.726], [8.269, 3.563, 23.942], [5.756, 0.098, 21.53], [12.081, 7.064, 25.472], [6.836, 3.562, 25.469], [4.392, 7.064, 25.42], [3.273, 1.706, 19.823], [3.227, 3.544, 21.735], [10.929, 8.811, 25.039], [4.426, 5.315, 23.463], [1.898, 1.814, 23.651], [7.145, 8.813, 23.652], [6.642, 3.879, 18.078], [10.931, 1.812, 25.04], [7.198, 0.065, 20.014], [1.947, 0.062, 20.048], [6.832, 0.062, 25.471], [4.617, 1.799, 21.341], [9.639, 0.064, 25.404], [12.079, 0.062, 25.468], [2.019, 7.092, 20.023], [8.629, 8.924, 19.789], [9.642, 3.565, 25.417], [8.523, 7.047, 21.702], [8.262, 0.063, 23.939], [9.673, 1.82, 23.456], [9.922, 8.83, 21.35], [1.901, 5.314, 23.656], [12.083, 3.561, 25.47], [3.222, 0.093, 21.821], [3.016, 0.063, 23.946], [10.93, 5.31, 25.042], [11.029, 0.092, 21.504], [11.327, 5.368, 19.688], [8.265, 7.063, 23.938], [6.098, 8.455, 20.233], [4.543, 5.183, 21.396], [6.849, -0.137, 18.082], [3.274, 8.929, 19.907], [4.424, 1.809, 23.465], [9.958, 5.276, 21.293], [7.146, 1.813, 23.651], [9.835, 1.829, 21.289], [11.03, 3.531, 21.442], [6.451, 8.635, 16.302], [3.893, 9.555, 13.081], [6.43, 4.96, 14.787], [2.433, 3.446, 17.926], [5.927, 1.8, 19.754], [4.671, 1.499, 13.982], [7.831, 7.089, 17.873], [4.145, 4.114, 14.381], [2.911, 10.202, 10.548], [11.249, 2.127, 17.185], [9.776, 8.914, 17.477], [7.841, 8.365, 12.212], [1.506, 8.646, 15.853], [11.211, 1.8, 19.593], [3.244, 7.309, 14.304], [6.351, 5.725, 11.729], [9.021, 3.322, 14.189], [11.77, 0.094, 14.595], [4.385, 5.253, 17.585], [4.707, 1.317, 17.594], [8.7, 4.898, 17.334]]}, "run_times": ["melt and quench of 2 cells with the learned potential PET-MAD, 64 runs (165 atoms): 3,746 to 5,618 s each on 4 vCPUs (AMD EPYC).", "r²SCAN relaxation, 124 runs (165 atoms): 135 to 843 s each on 16 vCPUs (AMD EPYC, Intel Xeon).", "HSE06 single point, 4 runs (165 atoms): 507 to 550 s each on 16 vCPUs (AMD EPYC)."]}